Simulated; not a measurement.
{"formula": "Ra2VS4", "space_group": "P2_1/m", "property": "refractive index and optical absorption", "method": {"name": "r²SCAN+rVV10 by independent particles, moved to HSE06's gap, without excitons, local fields, phonons or spin–orbit coupling", "program": "dft", "known_error": "We have no test on magnets, and in our tests on 54 other crystals with direct gaps over 1.2 eV, it missed the refractive index measured below the gap by 3% on average."}, "notes": ["HSE06 can open a false gap in a magnetic chalcogenide, pnictide or intermetallic compound of V, Cr, Fe, Co or Ni that is really a metal, or make a real gap far too wide: in one of our tests three times the measured one.", "The onsets share the error of HSE06's gap. In our tests on 44 magnetic insulators of 3d metals, HSE06 missed the measured gap, mostly an edge of absorption, by 0.7 eV on average, and was usually too wide.", "The remaining notes are on the crystal's structure and ground state.", "Nearly all the compounds of Ra from which the hull is built are copies of like elements' compounds, so a missing competing phase is likelier than usual.", "Without a U, the gap in r²SCAN+rVV10 of a compound with moments on an open d shell can be several times too narrow.", "r²SCAN+rVV10 can choose the wrong magnetic order, or give one to a crystal that really has none."], "caution": "Some of these results are doubtful; see the notes after them.", "structure": {"cell": {"a": 6.748, "b": 6.761, "c": 9.306, "beta": 109.95}, "sites": [["Ra", "2e", 0.1792, 0.25, 0.4099], ["Ra", "2e", 0.2963, 0.25, 0.9681], ["V", "2e", 0.6906, 0.25, 0.7786], ["S", "2e", 0.8464, 0.25, 0.033], ["S", "2e", 0.9138, 0.25, 0.6509], ["S", "4f", 0.524, 0.0027, 0.285]], "relaxed_in": "r²SCAN+rVV10", "starting_structure": "a guess, made by putting other elements into another crystal's structure, with its cell estimated from like compounds, by learned potentials and a fit to DFT's volumes"}, "values": {"refractive_index_at_long_wavelengths": 2.25, "electronic_permittivity": 5.05, "refractive_index_at_589_nm": 2.34, "refractive_index_at_589_nm_by_polarisation": {"nearly perpendicular to the bc plane": 2.27, "at 8° from c": 2.33, "at 9° from b": 2.42}, "birefringence_at_long_wavelengths": 0.098, "birefringence_at_589_nm": 0.151, "abbe_number": null, "onset_of_direct_absorption_at_1_per_μm_eV": 1.97, "onset_above_band_gap_eV": 0.07, "onset_of_direct_absorption_at_10_per_μm_eV": 3.7, "direct_absorption_at_589_nm_per_μm": 2.3, "efficiency_of_an_ideal_solar_cell_0.5_μm_thick_by_direct_absorption_percent": 16.9}, "ground_state": {"method": "r²SCAN+rVV10", "program": "dft", "energy_above_hull_meV_per_atom": 0, "magnetic_order": "antiferromagnetic"}, "notes_on_the_results": {"notes": ["Every transition is moved up by 1.54 eV, which makes the least direct gap 1.92 eV, as in HSE06. The band gap in HSE06 is 1.90 eV, and without phonons nothing is absorbed between the two.", "The transition across r²SCAN+rVV10's least direct gap is forbidden or nearly so: its Kane energy 2|p|²/m is under 0.01 eV. The first transition at that point whose mean Kane energy is 1 eV or more lies 2.83 eV higher.", "The polarisations' onsets lie close together: their spread, from where one reaches 1 per μm to where all do, is 0.07 eV.", "Up to 9 eV, the mean ε₂, smoothed by 0.1 eV, has peaks of 0.38 at 2.1 eV, 1.1 at 2.6 eV, 2.2 at 3.9 eV and 6.5 at 5.5 eV.", "Light of 589 nm lies above the direct gap, so the index there is the real part of a complex one, which we haven't tested and which can change fast with the wavelength. The mean index rises by 0.0837 from 656 to 486 nm, for an Abbe number of 16.0, which doesn't count, since the crystal absorbs at or near those wavelengths.", "Sunlight (AM1.5G) offers 17.0 mA/cm² above the band gap of 1.90 eV, of which a film 500 nm thick on a mirror, with no reflection at its front, absorbs 11.5. With only the radiative loss of a perfect absorber with that gap, a film's efficiency would be 16.9%. That is as uncertain as the absorption near the edge.", "The shift exceeds the gap that it corrects, so the strength of the absorption near the edge is uncertain. Where that absorption is strong, the index is uncertain too, even at long wavelengths. In a magnet one shift for all transitions is crude, and those within an ion's own shell, which colour many such crystals, are missing."]}, "run_times": {"this_property": ["HSE06 single point with band energies (28 atoms, 9 k-points, bands at 2 k-points, spin-polarised): 1.7 min on 32 vCPUs (Intel Xeon).", "r²SCAN+rVV10 single point with independent-particle optics (28 atoms, 120 k-points, 201 empty bands, k·p interpolation between the k-points, spin-polarised): 3.7 h on 32 vCPUs (Intel Xeon).", "r²SCAN+rVV10 single point with independent-particle optics (28 atoms, 120 k-points, 1 k-point for the optics, 96 empty bands, spin-polarised): 8.4 min on 16 vCPUs (Intel Xeon).", "Together these used 120 vCPU-hours."]}}